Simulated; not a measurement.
{"formula": "MgCdSnO4", "space_group": "Imma", "property": "relaxed structure and formation energy", "method": {"name": "r²SCAN", "program": "dft", "known_error": "On oxides and halides in our tests, it missed measured formation enthalpies by 0.07 eV per atom and volumes by 1% on average. Its competing phases and elements may have used any of our builds. Put on one zero, their energies agreed within 0.13 meV per atom in nine of ten, but about one magnetic run in fifty ended in another state."}, "notes": ["A learned potential took the relaxation's first steps, and DFT finished it. No distortion of lower symmetry was looked for, except any that an order of spins or orbitals brings, so the crystal may be unstable against one.", "The values with spin–orbit coupling rest on a further run, with no atom moved. All the others leave it out.", "The hull is built from a list of measured and predicted phases of these elements, in the same method. Most of those were relaxed by a learned potential and then loosely by DFT, which in a few left the potential's cell as it was.", "A label such as O1 counts that element's sites, in the structure's order.", "The formation energy is relative to hcp Mg, hcp Cd, grey Sn and O₂ molecules.", "Our list of phases has no other structure of this formula, so none was compared.", "The gap of an oxide of Zn, Cd, In or tetravalent Sn in r²SCAN is often half the real one."], "structure": {"cell": {"a": 6.232, "b": 6.388, "c": 8.918}, "sites": [["Mg", "4c", 0.25, 0.25, 0.25], ["Cd", "4e", 0, 0.25, 0.6409], ["Sn", "4a", 0, 0, 0], ["O", "8h", 0, 0.0324, 0.227], ["O", "8i", 0.2204, 0.25, 0.0088]], "relaxed_in": "r²SCAN", "before_relaxation": {"source": "a guess, made by putting other elements into another crystal's structure, and relaxing or resizing it with learned potentials", "space_group": "Imma", "cell": {"a": 6.236, "b": 6.394, "c": 8.902}, "sites": [["Mg", "4c", 0.25, 0.25, 0.25], ["Cd", "4e", 0, 0.25, 0.6423], ["Sn", "4a", 0, 0, 0], ["O", "8h", 0, 0.0328, 0.2274], ["O", "8i", 0.2209, 0.25, 0.0085]]}}, "values": {"formation_energy_eV_per_atom": -2.035, "energy_above_hull_meV_per_atom": 0, "cohesive_energy_eV_per_atom": 4.52, "band_gap_eV": 2.23, "gap_is_direct": false, "least_direct_gap_eV": 2.26, "density_g_per_cm3": 5.98, "volume_Å3_per_atom": 12.68, "magnetic_order": "none", "formation_energy_with_spin_orbit_eV_per_atom": -2.031, "band_gap_with_spin_orbit_eV": 2.23, "least_direct_gap_with_spin_orbit_eV": 2.26, "dimensions_of_bonding": 3, "is_polar": false, "nearest_neighbours_Å": {"Sn–O": 2.03, "Mg–O": 2.1, "Cd–O": 2.15}, "neighbours": {"Mg": "6 O (4 at 2.10 and 2 at 2.16 Å) [MgO₆ octahedron, angles 81 to 99°]", "Cd": "4 O (2 at 2.15 and 2 at 2.19 Å) [CdO₄ tetrahedron, angles 105 to 114°]", "Sn": "6 O (2 at 2.03 and 4 at 2.11 Å) [SnO₆ octahedron, angles 81 to 99°]", "O1": "1 Sn at 2.03 Å, 2 Mg at 2.10 Å and 1 Cd at 2.15 Å", "O2": "2 Sn at 2.11 Å, 1 Mg at 2.16 Å and 1 Cd at 2.19 Å"}, "shortest_distances_of_other_pairs_Å": {"Mg–Mg": 3.12, "Mg–Sn": 3.15, "Sn–Sn": 3.19, "Cd–Sn": 3.58, "Cd–Cd": 3.67, "Mg–Cd": 3.68}, "lowest_mixture_of_other_formulas": [{"formula": "Cd2SnO4", "space_group": "Pbam", "share_of_atoms": 0.5, "formation_energy_eV_per_atom": -1.549, "structure_is_from": "the Materials Project"}, {"formula": "Mg2SnO4", "space_group": "P4_122", "share_of_atoms": 0.5, "formation_energy_eV_per_atom": -2.511, "structure_is_from": "Alexandria"}], "energy_above_that_mixture_meV_per_atom": -5}, "notes_on_the_results": {"notes": ["Through its 6 O, Mg shares edges with 2 Mg and 4 Sn, and corners with 6 Cd. Through its 4 O, Cd shares corners with 6 Mg and 6 Sn. Through its 6 O, Sn shares edges with 4 Mg and 2 Sn, and corners with 6 Cd.", "The relaxed crystal is itself among the listed phases, one built by analogy with a form of MgZnSnO₄.", "No moments survive from a start with parallel spins.", "The band gap is indirect, from a point near k = (0.28, 0, 0) to Γ. At their nearest, the two edges' k-points lie 0.28 Å⁻¹ apart. The least direct gap lies at Γ. Here k is in the reciprocal axes of the conventional cell."]}, "run_times": {"relaxation_and_ground_state": ["The learned potential PET-MAD, first guess at the structure, which DFT may not use (14 atoms): 11 s on 4 vCPUs (AMD EPYC).", "r²SCAN single point, 3 runs (14 atoms): from 9 s (45 k-points) to 15 s (4×4×4 k-mesh, spin-polarised) on 4 vCPUs (AMD EPYC), summing to 38 s.", "r²SCAN relaxation (14 atoms, 4×4×4 k-mesh, 5 steps): 27 s on 4 vCPUs (Intel Xeon).", "r²SCAN single point with band energies, 3 runs (14 atoms, 4×4×4 k-mesh): from 7 s (bands at 11 k-points) to 17 s (bands at 77 k-points) on 4 vCPUs, summing to 35 s.", "r²SCAN+SOC single point with band energies (14 atoms, 45 k-points, bands at 11 k-points): 7 s on 16 vCPUs (AMD EPYC).", "Together these used 9.3 vCPU-minutes."]}}